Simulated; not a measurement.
{"formula": "CaEu2IrO6", "space_group": "P2_1/c", "property": "Mössbauer parameters", "of": {"nucleus": "151Eu"}, "method": {"name": "r²SCAN", "program": "dft", "known_error": "In our tests its isomer shifts missed 26 measured ones by 1.3 mm/s on average, of a range of 14."}, "notes": ["The parameters are for atoms at rest. Velocities are for the γ ray of 21.54 keV. The coupling is eQVzz, for the ground level's tabulated quadrupole moment Q of +903 mb (Stone, IAEA, INDC(NDS)-0833, 2021).", "The isomer shift is against EuF₃, from the density at the nucleus by a straight line that is fitted to the measured shifts of 26 sites. It spreads the shifts of Eu(II) about half as widely again as they are measured. For Eu(III) it has held only in oxides and a fluoride. Beside Cl and Br, r²SCAN left that ion partly divalent, and its shift 4 mm/s too low. We haven't compared this nucleus's calculated couplings with measured ones.", "Spin–orbit coupling is left out, which can move the gradients at and beside Eu and Ir. In our tests it moved some heavy elements' by next to nothing, and Bi's in Bi₂Se₃ by over half.", "The gradients are those of the magnetic state, whose order, uneven filling of the orbitals or slight distortion can give a site a gradient or an asymmetry that the structure's symmetry forbids.", "In a metal, Eu that is really trivalent or of intermediate valence can come out too nearly divalent, with a shift that is several mm/s too low.", "The remaining notes are on the crystal's structure and ground state.", "r²SCAN can make the volume of a compound of divalent Eu 5% too small. It also binds trivalent Eu too weakly, by about 0.6 eV for each Eu atom beyond its usual error, in our test against measurement.", "The magnetic orders were compared without spin–orbit coupling, which is strong on Ir, and can change which is lowest.", "r²SCAN can give a metal moments that are too large, or that the real one lacks, and can choose the wrong order."], "caution": "The crystal's structure or ground state is in some doubt; see the notes after the results.", "values": {"sites": {"Eu": {"isomer_shift_mm_per_s": -3.9, "quadrupole_coupling_mm_per_s": null}}}, "structure": {"cell": {"a": 5.585, "b": 5.862, "c": 9.744, "beta": 124.24}, "sites": [["Ca", "2a", 0, 0, 0], ["Eu", "4e", 0.2712, 0.0644, 0.7513], ["Ir", "2d", 0.5, 0, 0.5], ["O", "4e", 0.1529, 0.0461, 0.2687], ["O", "4e", 0.2687, 0.681, 0.0556], ["O", "4e", 0.3929, 0.2164, 0.0654]], "relaxed_in": "r²SCAN", "starting_structure": "a guess, made by putting other elements into another crystal's structure, and relaxing or resizing it with learned potentials"}, "ground_state": {"method": "r²SCAN", "program": "dft", "energy_above_hull_meV_per_atom": 14, "magnetic_order": "ferrimagnetic"}, "notes_on_the_results": {"notes": ["At Eu the calculation gives a quadrupole coupling eQVzz of ±14.84 mm/s, from Vzz = ±11.8 and η = 0.98, with Vzz in 10²¹ V/m².", "No quadrupole coupling is given as a value, since the f shell isn't half full, and this calculation can't be relied on for which of its orbitals are filled.", "No hyperfine field is given, since in our tests at Eu and Gd its contact part was 3 to 8 times the whole measured field.", "The remaining notes are on the crystal's structure and ground state.", "Its Eu has a moment of about 6 μB, which marks it as trivalent, or nearly so. The real trivalent ion has no moment in its ground state, since its orbital moment, which is left out here, cancels its spin. r²SCAN also puts its one empty majority-spin 4f level at or just above the Fermi level, which closes any real gap or makes it far too narrow.", "r²SCAN puts europium's filled 4f states too high, which often closes a gap, and then makes its magnetic order unreliable. In that functional the crystal's electrons nearly fill whole bands, so the real one may well be a semiconductor."]}, "run_times": {"this_property": ["r²SCAN single point with electric field gradients, 2 runs (20 atoms, spin-polarised): 4.5 min (350 k-points) and 6.8 min (756 k-points) on 16 vCPUs (Intel Xeon)."]}}